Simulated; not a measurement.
{"film": "WSi2", "face": "tetragonal WSi₂(112)", "precursor": "W((CH3)3CN)2(N(CH3)2)2", "co_reactants": ["SiCl4", "H2"], "about": "A calculated cycle of thermal atomic layer deposition (ALD), in growth on one face of the film itself, so it says nothing of nucleation on another material. Its values are calculated, and use a measurement only where they say so. The precursor and the process may never have been tried, and volatility wasn't calculated. * marks an adsorbed species, (g) a gas and (s) a solid. Formulas show which atoms are joined, and no multiple bonds.", "caveat": "In rev-vdW-DF2's tests of this slab with Cl, CO and an adatom, a finer k-mesh than the energies' moved an energy of adsorption by up to 0.005 eV (0.3%), a wider cell (where the site was the same) by 0.04 eV (2.4%), and more held layers by 0.09 eV (5.5%), where the percentages are of those energies' mean size. Its outer atoms shift off their symmetric places, in patterns that lie within 0.02 eV a cell of one another. The film is taken to be this form of the crystal, though it may grow in another, or be amorphous.", "series": ["Thermal ALD on tetragonal WSi₂(112) with SiCl4 and then H2, in which the metal's precursor changes", "Thermal ALD on tetragonal WSi₂(112) from W((CH3)3CN)2(N(CH3)2)2, in which the co-reactant changes", "Thermal ALD from W((CH3)3CN)2(N(CH3)2)2 and SiCl4 and then H2, in which the film or its face changes"], "conditions": "W((CH3)3CN)2(N(CH3)2)2 at 10 Pa for 2 s, then SiCl4 at 100 Pa for 10 s, then H2 at 100 Pa for 10 s, each followed by 5 s in vacuum.", "method": {"slab": "The slab was cut from the crystal at rev-vdW-DF2's lattice (a = 3.226, c = 7.858 Å), and is 8.4 Å thick, with its lowest 57% of atoms held and Si outermost. In rev-vdW-DF2 it had the lowest surface energy of 19 endings of 9 low-index faces that aren't polar, each in its smallest cell, at chemical potentials midway between those of the film's equilibria with its two neighbouring solids.", "dft": "Plane-wave PAW DFT in our DFT code. Each adsorbed fragment and each step was calculated alone on a slab about 11 to 14 Å wide. Learned potentials proposed poses and paths, and rev-vdW-DF2 gave the structures and the adsorbates' harmonic vibrations. r²SCAN+rVV10, optB88-vdW and RPBE are single points on those. optB88-vdW is close kin to rev-vdW-DF2, so their agreement shows little. RPBE has no dispersion, and can leave a molecule unbound on those structures, which acts as a false barrier to its landing, so its kinetics means little for bulky precursors.", "network": "The steps were listed by rule: the loss of each ligand, the scissions of small fragments, chosen transfers of H and of ligands, and the ways to volatile products. A step outside that list may be faster. A metal complex or silane that any of our cycles doses is taken only in the pose in which it lands, even where a step makes it on the face. Some have a form that is lower by 0.2 to about 2 eV, so such a step can be far too slow. A larger ligand breaks down only by the one or two routes that a rough search with the learned potential PET-MAD found easiest, and takes H in one order. That choice matters: for one Ru precursor, adding other cycles' carbon fragments cut the growth 7 to 600 times, and the precursor's own deposition thousands of times.", "rates": "Harmonic transition-state theory, on the adsorbates' own modes less a saddle's lowest, with those under 50 cm⁻¹ raised to that, and ideal gases with their full entropy. There's no tunnelling, and equivalent paths count once. Diffusion and a molecule's landing in its adsorbed state are assumed to have no barrier. An atom joins or leaves a solid, with no barrier, as a bare adatom. On a flat face a lone one usually lies well above the solid, so the last ligand may leave more easily at a real step or island. A metal atom can also do so with one of the face's O, as at a kink, and in a further run with one halogen. Either can give etching, which may or may not be real. Where DFT's layers of a compound film's own elements, or of Al or Zn, gather into islands, atoms also pass straight between those and the solids, which can speed etching as well as growth, though a step's values are a lone adatom's. Other atoms first have to leave theirs.", "simulation": "Our own mean-field rate equations, with 15 sites a nm² and nothing fitted to measurements, ran from the clean face for up to 100 cycles. Residues can go on building up for thousands, so even a growth that isn't marked as still changing may later fall, or stop. By-products never return, one with a metal, Si or B but no C or H leaves no faster than its vapour pressure in that functional allows (where it isn't also a reactant, and the calculated solids and 100 Pa of O2 can make it up; RPBE's is often many powers of ten above the others', and can give false etching), and the face keeps its structure. In a cycle, residues stay on top and block the face, and a solid that their chemical potentials favour is only noted. The precursor was also run by itself, on the steps that all its cycles on this face share, and once more with its metal's carbides, nitrides, oxides and phosphides free to grow and one atomic layer of the film within reach. Any carbon of its own can also become graphite, with no barrier, in a third such run, and in no other. In those three its own O, and its N except on a nitride, are crowded as its other fragments are. No other solid has a surface of its own, so the model can miss the growth of an oxide that ends a real window. The cycles ended sooner only where they repeated exactly, or were very slow to integrate. Any others are marked as still changing if their deposit varied by over 5% plus 0.005 atoms a nm² in the last 30, unless they swing. A swing's mean can depend on the time steps. The metal and each calculated compound of the film's two elements can grow, with no barrier to nucleation or to mixing, though a bare metal atom reaches a compound only through its pure solid, and one atomic layer of the earlier film can react in each cycle, or in the whole of a reactant's run by itself. Many windows rest on that depth. Si or B that nothing takes up stays adsorbed, so its dose limits itself by assumption. Bare foreign adatoms that are under 1e-20 a site name no solid, unless the face also holds islands of them, or bare carbon chains.", "crowding": "A fragment's binding weakens as in DFT's layers of it, or of one with the same two or more atoms other than H, and steeply beyond the densest, which a small cell can make too sharp for a large ligand. Any other, and NH3, is raised by the layer's spreading pressure times its van der Waals footprint, and if it's volatile by at most its binding. Any attraction in DFT's layers is left out, unless single atoms gather into islands. A gas with a calculated vapour pressure counts as volatile above 1e-4 Pa, a sharp switch that can itself start or stop the growth. Only this cycle's own layers lend their curves, so another cycle on this face may crowd the same fragment differently. A molecule that may lie on top of the layer takes almost no room, so one that evaporates slowly can pile up past a layer. A metal complex's saddle is raised as its reactants are, and any other by the mean of its two sides. There are no hydrogen bonds between unlike species, so NH3 and H2O are hindered too much. In 5678 of our rev-vdW-DF2 calculations of a fragment or a saddle in a layer of another, made after this rule was chosen, the mean rise was 0.52 eV, and 0.80 eV by this rule, whose mean error was 0.50 eV (77% of the rises' mean size). 40% of those layers were of O, CO, Cl or F, and 75% on pure metals. A full layer can jam, since a step's products need their whole size in it, which can give a false lack of growth. Growth can be very sensitive to those sizes: making one residue 7% smaller cut one cycle's a hundredfold, and giving fragments that differ only in H their own sizes, in place of one, moved some onsets by over 200 K, in several functionals alike. The model also assumes that H crowds only H, that bare metal atoms crowd only each other, that a co-reactant's own O, N, halogen, Si, B, Al or Zn species crowd only each other (but for O beside a halide or oxide precursor), and that all the rest crowd each other. In DFT's layers those groups do crowd each other. The assumption stands in for a real layer's defects and for reactions on top of it, so the groups' amounts can add up to more than a real face holds. One further run has a single group. Where a layer was calculated in two cells, and its lone fragment binds more strongly in the wider one than in the narrower, that gain is left out, as is any smaller repulsion."}, "checks_against_measurements": ["This model missed our pass mark against published processes (70% of each outcome right, and temperatures within 50 K, better than guessing their median and 75% in order). So did an earlier version, whose cases guided its changes. It ran at its own doses, on flat faces, and is fitted to no case, but wasn't built blind to any. Growth counted, self-limited or not, at any temperature that the paper tried, unless one foreign solid stayed favoured. The figures are rev-vdW-DF2's. Its new cases are too few for a pass. Of 6 processes that grew the metal, it grew it in 3, but all of those are just old cases with one more dose. In 6 that grew an oxide or a nitride, it grew no metal, but nothing else either. For 7 precursors, its temperatures of decomposition were a mean 219 K from the published ones (42% of the absolute temperature; +162 K with its sign), or 120 K (23%; +40 K) if their carbon can become graphite, against 85 K for guessing their median. Many of the published ones are only upper bounds, and one is disputed. On the old cases, which are no test of the changes, it grew the metal in 19 of the 24 that did (RPBE in 4, and rev-vdW-DF2 in 2 if every adsorbate crowds every other), and wrongly in 3 of the 11 that didn't. It was off by 78 K (16%; +58 K) in 18 lowest reported temperatures of growth, against 47 K for guessing, and by 267 K (50%; +255 K) in 8 of decomposition, or 126 K (24%; +37 K) with graphite, against 86 K. Temperatures outside 50 to 650 °C count as those ends, and without graphite 9 of the 15 precursors didn't decompose below 650 °C. Most of the processes that grew the metal burn the ligands of Ru, Rh or Ir, and none confirms the model's growth from a chloride, or of a silicide or an aluminide.", "Against the tabulated enthalpies of 26 whole reactions of 12 precursors (halides, carbonyls and RuO₄), for each molecule of precursor, the mean absolute error was 1.57 eV (47% of the mean size) in rev-vdW-DF2, 1.59 (47%) in r²SCAN+rVV10, 1.94 (57%) in optB88-vdW and 1.76 (52%) in RPBE. Every one was too far uphill in every method, so the methods' spread doesn't show this error. VASP repeated three of them in all but RPBE, and was a further 0.05 to 0.36 eV uphill (2% to 13% of the error). In rev-vdW-DF2, 93 differences between them of over 0.3 eV (5.1 on average) were 15% off, and 95% had the right sign. So rev-vdW-DF2 missed our pass mark (0.5 eV and 15%). For 3 that burn two precursors' ligands, the mean absolute error was 5.53 eV (8.9% of the mean size) in rev-vdW-DF2, 4.46 (7.1%) in r²SCAN+rVV10, 5.67 (9.1%) in optB88-vdW and 4.88 (7.8%) in RPBE. So rev-vdW-DF2 missed our pass mark (the same).", "Against 15 barriers of small molecules on Ru, Rh, Ir and NiAl, derived from measurements (three are those of functionals that match molecular beams, one of them RPBE), the mean absolute error was 0.41 eV (46% of the mean size) in rev-vdW-DF2, 0.50 (55%) in r²SCAN+rVV10, 0.35 (39%) in optB88-vdW and 0.16 (18%) in RPBE. On average rev-vdW-DF2 put the 7 from the gas 0.56 eV (77%) too low, the 5 splittings on the surface 0.29 eV (31%) too low and the 3 recombinations 0.28 eV (22%) too high. In rev-vdW-DF2, 29 differences between them of over 0.2 eV (0.87 on average) were 58% off, and 86% had the right sign. So rev-vdW-DF2 missed our pass mark (0.2 eV and 25%, with differences under 50% off and 85% right in sign). RPBE met it. Trends between faces are barely tested. No measured case had a halogen, a precursor or a large ligand, or was on Mo or a silicide.", "Against 9 binding energies of H, O and small molecules on Ru, Rh and Ir, derived from measurements, the mean absolute error was 0.33 eV (29% of the mean size) in rev-vdW-DF2, 0.49 (43%) in r²SCAN+rVV10, 0.33 (29%) in optB88-vdW and 0.29 (25%) in RPBE. In rev-vdW-DF2, all of them were too strong. RPBE's error is mostly that of NH₃ and two alkanes, which it binds too weakly or not at all. In rev-vdW-DF2, 7 differences between them of over 0.2 eV (0.61 on average) were 25% off, and 100% had the right sign. So rev-vdW-DF2 missed our pass mark (0.2 eV and 25%, with differences under 50% off and 85% right in sign). Trends between faces are barely tested. No measured case had a halogen, a precursor or a large ligand, or was on Mo or a compound."], "this_network": {"fragments": 101, "steps": {"with a saddle": 146, "with no saddle on their lowest proposed path": 4, "with an estimated top": 3, "dropped, since a fragment of theirs falls apart by itself": 1, "left out for want of a value": 1}, "layers": 19, "left_out": ["W((CH3)3CN)2(N(CH3)2)2* + H* → W((CH3)3CN)2(N(CH3)2)* + HN(CH3)2*"]}, "how_steps_are_given": "Each functional's list is the reaction energy and the barrier (electronic, in eV), and log10 of the rate constant per second at 200, 300 and 400 °C. All are for the bare face, and count from reactants that lie apart, so crowding changes them. A rate is the constant times each reactant's coverage, and a landing's is for one site at its dose's pressure. The bonds and the prefactor are rev-vdW-DF2's, and the prefactor goes with the electronic barrier at 300 °C. The lists of fastest steps rank only scissions, chosen transfers and desorption, and not additions or most other reverse steps, which may be faster.", "cycle": {"simulation": "rev-vdW-DF2's at 525 °C", "outcome": "self-limited growth, with solid Si3N4 favoured", "its last cycle's balance for each W atom, to two figures, without traces but with side reactions, which an endless supply of gas can make huge": "W((CH3)3CN)2(N(CH3)2)2(g) + 11 SiCl4(g) + 12 H2(g) → 0.038 W5Si3(s) + 0.73 WSi2(s) + 0.085 W(s) + 2 CH3C(CH2)CH3(g) + 2 CH3NCH2(g) + 9.2 SiCl2(g) + 0.052 HCN(g) + 0.34 N2(g) + 25 HCl(g) + 1.3 NH3(g)", "route": "One closed route along that cycle's net flows, for one unit of WSi2. Others run beside it, so its net reaction needn't be the balance.", "net": {"reaction": "W((CH3)3CN)2(N(CH3)2)2(g) + 2 SiCl4(g) + 5 H2(g) → WSi2(s) + 2 CH3C(CH2)CH3(g) + 2 CH3NCH2(g) + 8 HCl(g) + 2 NH3(g)", "electronic energy, and free energy at 200, 300 and 400 °C with each gas at 1 bar, in eV": {"rev-vdW-DF2": [7.65, 2.77, 1.79, 0.81], "r²SCAN+rVV10": [8.07, 3.2, 2.21, 1.23], "optB88-vdW": [8.54, 3.66, 2.67, 1.7], "RPBE": [5.96, 1.08, 0.09, -0.88]}, "agreement": "The functionals agree on the sign at 300 °C, where they differ by up to 2.58 eV, or 153% of its mean size.", "by_other_methods": {"about": "Enthalpy at 298 K, partly from measurement. The gases and the solid's free atoms are in each method, in Gaussians, with rev-vdW-DF2's vibrations. The atoms condense by their elements' measured enthalpies of sublimation (CRC Handbook, 2000), and a compound forms from its elements in rev-vdW-DF2. It has no spin–orbit coupling, whose lowering of a heavy atom would put deposition further downhill. No rate or simulation uses it. Against the tabulated enthalpies of 12 reductions of gaseous halides and oxides by H₂, the mean absolute error was 0.46 eV (20% of the mean size) in ωB97M-V, 0.55 (23%) in ωB97M(2) and 0.35 (15%) in CCSD(T). So ωB97M-V missed our pass mark (0.5 eV and 15%). On the 26 reactions by which the slabs' methods were checked, the mean absolute error was 0.72 eV (21% of the mean size) in ωB97M-V, 0.85 (25%) in ωB97M(2) and 0.32 (9.4%) in CCSD(T). On the 3 that burn ligands, the mean absolute error was 1.68 eV (2.7% of the mean size) in ωB97M-V, 1.68 (2.7%) in ωB97M(2) and 0.32 (2.1%) in CCSD(T) (on the 1 that gave a value). No scored case had Rh or Ir.", "enthalpy_at_25_°C_eV": {"ωB97M-V": 6.81, "ωB97M(2)": 7.72}}}, "doses": [{"dose": "W((CH3)3CN)2(N(CH3)2)2", "sum": "3/7 WSi2(s) + W((CH3)3CN)2(N(CH3)2)2(g) → 2/7 W5Si3(s) + 2 CH3C(CH2)CH3(g) + 2 CH3NCH2(g) + 2 H2(g) + 2 N*", "steps": [{"step": "W((CH3)3CN)2(N(CH3)2)2(g) → W((CH3)3CN)2(N(CH3)2)2*", "rev-vdW-DF2": [-3.12, 0.0, 3.6, 3.6, 3.5], "r²SCAN+rVV10": [-3.61, 0.0, 3.6, 3.6, 3.5], "optB88-vdW": [-3.26, 0.0, 3.6, 3.6, 3.5], "RPBE": [-0.03, 0.0, -7.6, -7.3, -7.2]}, {"step": "W((CH3)3CN)2(N(CH3)2)2* → W((CH3)3CN)2(N(CH3)2)* + N(CH3)2*", "rev-vdW-DF2": [-1.16, 0.34, 9.9, 10.5, 10.9], "r²SCAN+rVV10": [-1.18, 0.41, 9.1, 9.8, 10.4], "optB88-vdW": [-1.04, 0.29, 10.4, 10.9, 11.3], "RPBE": [-1.46, 0.21, 11.2, 11.6, 11.8], "bonds_at_the_saddle": "W–N 3.56 Å", "log10_prefactor": 13.5}, {"step": "W((CH3)3CN)2(N(CH3)2)* → W((CH3)3CN)2* + N(CH3)2*", "rev-vdW-DF2": [-0.6, 0.32, 10.7, 11.2, 11.6], "r²SCAN+rVV10": [-0.65, 0.4, 9.8, 10.5, 11.0], "optB88-vdW": [-0.68, 0.31, 10.8, 11.3, 11.7], "RPBE": [-1.02, 0.16, 12.4, 12.6, 12.8], "bonds_at_the_saddle": "W–N 2.91 Å", "log10_prefactor": 14.0}, {"step": "W((CH3)3CN)2* → W(CH3C(CH2)(CH3)N)((CH3)3CN)* + H*", "rev-vdW-DF2": [-0.76, 1.51, -1.8, 0.7, 2.5], "r²SCAN+rVV10": [-0.84, 1.53, -2.1, 0.5, 2.3], "optB88-vdW": [-0.66, 1.71, -3.9, -1.0, 1.0], "RPBE": [-0.75, 1.61, -2.9, -0.2, 1.8], "bonds_at_the_saddle": "C–H 1.50 Å", "log10_prefactor": 14.0}, {"step": "W(CH3C(CH2)(CH3)N)((CH3)3CN)* → W((CH3)3CN)* + CH3C(CH2)(CH3)N*", "rev-vdW-DF2": [0.2, 1.7, -5.0, -1.9, 0.3], "r²SCAN+rVV10": [0.21, 1.74, -5.5, -2.3, 0.0], "optB88-vdW": [0.23, 1.69, -5.0, -1.8, 0.4], "RPBE": [-0.01, 1.73, -5.4, -2.2, 0.0], "bonds_at_the_saddle": "W–N 3.06 Å", "log10_prefactor": 13.0}, {"step": "W((CH3)3CN)* → W* + (CH3)3CN*", "note": "Its lowest proposed path had no saddle. Any further barrier is the height of a pose on that path over the lowest one.", "rev-vdW-DF2": [0.88, -1.9, 0.7, 2.4], "r²SCAN+rVV10": [0.94, 1.33, -1.6, 0.9, 2.6], "optB88-vdW": [0.88, 1.33, -1.6, 0.9, 2.7], "RPBE": [1.71, 2.06, -9.4, -5.6, -2.8], "log10_prefactor": 12.6}, {"step": "CH3C(CH2)(CH3)N* → CH3C(CH2)CH3* + N*", "rev-vdW-DF2": [0.11, 0.71, 7.0, 8.3, 9.1], "r²SCAN+rVV10": [0.12, 0.78, 6.3, 7.7, 8.6], "optB88-vdW": [0.07, 0.65, 7.7, 8.8, 9.6], "RPBE": [-0.02, 0.47, 9.5, 10.3, 10.9], "bonds_at_the_saddle": "C–N 2.64 Å", "log10_prefactor": 14.5}, {"step": "(CH3)3CN* → CH3C(CH3)CH3* + N*", "rev-vdW-DF2": [-0.66, -0.2, 2.4, 4.2], "r²SCAN+rVV10": [-0.71, 1.48, -0.4, 2.3, 4.1], "optB88-vdW": [-0.72, 1.38, 0.7, 3.2, 4.9], "RPBE": [-0.87, 1.05, 4.2, 6.0, 7.3], "bonds_at_the_saddle": "C–N 2.89 Å", "log10_prefactor": 15.3}, {"step": "CH3C(CH3)CH3* → CH3C(CH2)CH3* + H*", "rev-vdW-DF2": [0.25, 1.76, -5.0, -2.0, 0.2], "r²SCAN+rVV10": [0.17, 1.85, -5.9, -2.7, -0.5], "optB88-vdW": [0.28, 1.87, -6.1, -2.9, -0.6], "RPBE": [0.34, 1.98, -7.3, -3.9, -1.5], "bonds_at_the_saddle": "C–H 1.65 Å", "log10_prefactor": 13.6}, {"step": "CH3C(CH2)CH3* → CH3C(CH2)CH3(g)", "times": "2", "rev-vdW-DF2": [1.26, 1.26, 5.3, 7.4, 9.0], "r²SCAN+rVV10": [1.43, 1.43, 3.5, 6.0, 7.7], "optB88-vdW": [1.26, 1.26, 5.2, 7.4, 8.9], "RPBE": [0.29, 0.29, 13.0, 13.1, 13.1], "log10_prefactor": 18.5}, {"step": "N(CH3)2* → CH3NCH2* + H*", "times": "2", "rev-vdW-DF2": [0.25, 1.16, 1.3, 3.2, 4.6], "r²SCAN+rVV10": [0.22, 1.2, 0.9, 2.9, 4.3], "optB88-vdW": [0.2, 1.19, 1.0, 3.0, 4.3], "RPBE": [0.4, 1.34, -0.6, 1.6, 3.2], "bonds_at_the_saddle": "C–H 1.75 Å", "log10_prefactor": 13.4}, {"step": "CH3NCH2* → CH3NCH2(g)", "times": "2", "rev-vdW-DF2": [1.72, 1.72, 0.4, 3.4, 5.5], "r²SCAN+rVV10": [1.87, 1.87, -1.3, 2.0, 4.3], "optB88-vdW": [1.79, 1.79, -0.3, 2.8, 5.0], "RPBE": [0.93, 0.93, 8.8, 10.3, 11.4], "log10_prefactor": 18.5}, {"step": "2 H* → H2*", "times": "2", "rev-vdW-DF2": [1.08, 1.73, -4.5, -1.4, 0.8], "r²SCAN+rVV10": [1.31, 1.92, -6.5, -3.0, -0.6], "optB88-vdW": [1.08, 1.8, -5.2, -2.0, 0.3], "RPBE": [1.06, 1.8, -5.1, -1.9, 0.3], "bonds_at_the_saddle": "H–H 0.95 Å", "log10_prefactor": 13.8}, {"step": "H2* → H2(g)", "times": "2", "rev-vdW-DF2": [0.06, 0.06, 11.3, 11.2, 11.2], "r²SCAN+rVV10": [0.06, 0.06, 11.4, 11.3, 11.2], "optB88-vdW": [0.08, 0.08, 11.1, 11.1, 11.1], "RPBE": [-0.02, 0.0, 12.2, 12.0, 11.8], "log10_prefactor": 11.8}, {"step": "W* → W(s)", "reaction_energy_eV": {"rev-vdW-DF2": -1.45, "r²SCAN+rVV10": -1.53, "optB88-vdW": -1.44, "RPBE": -1.31}}, {"step": "5/7 WSi2(s) → 1/7 W5Si3(s) + Si*", "times": "3/5", "reaction_energy_eV": {"rev-vdW-DF2": 0.55, "r²SCAN+rVV10": 0.64, "optB88-vdW": 0.51, "RPBE": 0.54}}, {"step": "5/3 W(s) + Si* → 1/3 W5Si3(s)", "times": "3/5", "reaction_energy_eV": {"rev-vdW-DF2": -0.44, "r²SCAN+rVV10": -0.57, "optB88-vdW": -0.39, "RPBE": -0.45}}]}, {"dose": "SiCl4", "sum": "2/7 W5Si3(s) + 2 SiCl4(g) → 10/7 WSi2(s) + 8 Cl*", "steps": [{"step": "SiCl4(g) → SiCl4*", "times": "2", "rev-vdW-DF2": [-0.41, 0.0, 4.8, 4.8, 4.7], "r²SCAN+rVV10": [-0.43, 0.0, 4.8, 4.8, 4.7], "optB88-vdW": [-0.52, 0.0, 4.8, 4.8, 4.7], "RPBE": [0.23, 0.23, -1.0, -0.3, 0.2]}, {"step": "SiCl4* → SiCl3* + Cl*", "times": "2", "rev-vdW-DF2": [-1.52, 0.43, 7.7, 8.5, 9.1], "r²SCAN+rVV10": [-1.64, 0.55, 6.5, 7.5, 8.2], "optB88-vdW": [-1.52, 0.43, 7.7, 8.5, 9.1], "RPBE": [-1.43, 0.76, 4.2, 5.6, 6.6], "bonds_at_the_saddle": "Cl–Si 2.20 Å", "log10_prefactor": 12.3}, {"step": "SiCl3* → SiCl2* + Cl*", "times": "2", "rev-vdW-DF2": [-0.4, 0.23, 10.1, 10.4, 10.7], "r²SCAN+rVV10": [-0.46, 0.26, 9.7, 10.2, 10.5], "optB88-vdW": [-0.33, 0.35, 8.8, 9.4, 9.8], "RPBE": [-0.19, 0.62, 5.8, 7.0, 7.8], "bonds_at_the_saddle": "Si–Cl 2.60 Å", "log10_prefactor": 12.4}, {"step": "SiCl2* → SiCl* + Cl*", "times": "2", "rev-vdW-DF2": [-0.26, 0.29, 9.4, 10.0, 10.4], "r²SCAN+rVV10": [-0.29, 0.36, 8.8, 9.4, 9.9], "optB88-vdW": [-0.25, 0.33, 9.1, 9.7, 10.1], "RPBE": [-0.37, 0.32, 9.1, 9.7, 10.1], "bonds_at_the_saddle": "Cl–Si 2.30 Å", "log10_prefactor": 12.6}, {"step": "SiCl* → Cl* + Si*", "times": "2", "rev-vdW-DF2": [-0.58, 0.32, 9.2, 9.8, 10.2], "r²SCAN+rVV10": [-0.56, 0.39, 8.5, 9.2, 9.7], "optB88-vdW": [-0.51, 0.35, 9.0, 9.6, 10.0], "RPBE": [-0.59, 0.38, 8.6, 9.3, 9.8], "bonds_at_the_saddle": "Si–Cl 2.27 Å", "log10_prefactor": 12.6}, {"step": "1/7 W5Si3(s) + Si* → 5/7 WSi2(s)", "times": "2", "reaction_energy_eV": {"rev-vdW-DF2": -0.55, "r²SCAN+rVV10": -0.64, "optB88-vdW": -0.51, "RPBE": -0.54}}]}, {"dose": "H2", "sum": "7 H2(g) + 8 Cl* + 2 N* → 8 HCl(g) + 2 NH3(g)", "steps": [{"step": "H2(g) → H2*", "times": "7", "rev-vdW-DF2": [-0.06, 0.0, 5.8, 5.7, 5.7], "r²SCAN+rVV10": [-0.06, 0.0, 5.8, 5.7, 5.7], "optB88-vdW": [-0.08, 0.0, 5.8, 5.7, 5.7], "RPBE": [0.02, 0.02, 5.8, 5.7, 5.7]}, {"step": "H2* → 2 H*", "times": "7", "rev-vdW-DF2": [-1.08, 0.65, 3.4, 4.4, 5.1], "r²SCAN+rVV10": [-1.31, 0.6, 3.8, 4.8, 5.4], "optB88-vdW": [-1.08, 0.72, 2.7, 3.8, 4.6], "RPBE": [-1.06, 0.73, 2.5, 3.7, 4.5], "bonds_at_the_saddle": "H–H 0.95 Å", "log10_prefactor": 10.1}, {"step": "Cl* + H* → HCl*", "times": "8", "rev-vdW-DF2": [1.84, 2.05, -8.0, -4.3, -1.7], "r²SCAN+rVV10": [2.06, 2.28, -10.4, -6.3, -3.4], "optB88-vdW": [1.88, 2.12, -8.8, -5.0, -2.3], "RPBE": [1.83, 2.1, -8.6, -4.8, -2.1], "bonds_at_the_saddle": "Cl–H 1.46 Å", "log10_prefactor": 13.7}, {"step": "HCl* → HCl(g)", "times": "8", "rev-vdW-DF2": [0.27, 0.27, 11.5, 11.9, 12.1], "r²SCAN+rVV10": [0.29, 0.29, 11.3, 11.7, 12.0], "optB88-vdW": [0.3, 0.3, 11.2, 11.6, 11.9], "RPBE": [-0.02, 0.0, 13.0, 13.1, 13.1], "log10_prefactor": 14.2}, {"step": "H* + N* → NH*", "times": "2", "rev-vdW-DF2": [0.13, 1.4, -1.2, 1.3, 3.1], "r²SCAN+rVV10": [0.16, 1.52, -2.4, 0.3, 2.2], "optB88-vdW": [0.17, 1.48, -2.1, 0.6, 2.5], "RPBE": [0.17, 1.45, -1.7, 0.9, 2.7], "bonds_at_the_saddle": "N–H 1.55 Å", "log10_prefactor": 13.6}, {"step": "NH* + H* → NH2*", "times": "2", "rev-vdW-DF2": [0.08, 1.77, -4.8, -1.7, 0.6], "r²SCAN+rVV10": [0.07, 1.8, -5.1, -1.9, 0.4], "optB88-vdW": [0.11, 1.87, -5.8, -2.5, -0.1], "RPBE": [-0.16, 1.79, -5.0, -1.8, 0.5], "bonds_at_the_saddle": "N–H 1.54 Å", "log10_prefactor": 13.9}, {"step": "NH2* + H* → NH3*", "times": "2", "rev-vdW-DF2": [0.67, 1.52, -3.4, -0.7, 1.2], "r²SCAN+rVV10": [0.73, 1.65, -4.8, -1.8, 0.3], "optB88-vdW": [0.76, 1.61, -4.4, -1.5, 0.6], "RPBE": [0.68, 1.61, -4.4, -1.5, 0.5], "bonds_at_the_saddle": "N–H 1.47 Å", "log10_prefactor": 12.7}, {"step": "NH3* → NH3(g)", "times": "2", "rev-vdW-DF2": [0.97, 0.97, 6.3, 7.8, 8.9], "r²SCAN+rVV10": [1.13, 1.13, 4.5, 6.4, 7.7], "optB88-vdW": [0.94, 0.94, 6.6, 8.1, 9.2], "RPBE": [0.61, 0.61, 10.1, 11.0, 11.6], "log10_prefactor": 16.3}]}]}, "competing_reactions": {"fastest_steps_of_each_reactant_and_ligand": {"W((CH3)3CN)2(N(CH3)2)2*": [{"step": "W((CH3)3CN)2(N(CH3)2)2* → W((CH3)3CN)2(N(CH3)2)* + N(CH3)2*", "values": "as above"}, {"step": "W((CH3)3CN)2(N(CH3)2)2* → W((CH3)3CN)2(CH3NCH2)(N(CH3)2)* + H*", "rev-vdW-DF2": [-0.06, 1.73, -3.4, -0.5, 1.6], "r²SCAN+rVV10": [-0.12, 1.91, -5.3, -2.0, 0.3], "optB88-vdW": [-0.01, 1.78, -3.9, -0.9, 1.2], "RPBE": [0.02, 1.92, -5.5, -2.2, 0.1], "bonds_at_the_saddle": "C–H 1.80 Å", "log10_prefactor": 14.7}, {"step": "W((CH3)3CN)2(N(CH3)2)2* → W(CH3C(CH2)(CH3)N)((CH3)3CN)(N(CH3)2)2* + H*", "rev-vdW-DF2": [-0.57, 1.73, -3.8, -0.9, 1.2], "r²SCAN+rVV10": [-0.66, 1.73, -3.8, -0.9, 1.2], "optB88-vdW": [-0.57, 1.84, -4.9, -1.8, 0.4], "RPBE": [-0.19, 1.96, -6.3, -2.9, -0.6], "bonds_at_the_saddle": "C–H 1.52 Å", "log10_prefactor": 14.3}, {"step": "W((CH3)3CN)2(N(CH3)2)2* → W((CH3)3CN)2(N(CH3)2)2(g)", "rev-vdW-DF2": [3.12, 3.12, -8.7, -3.2, 0.7], "r²SCAN+rVV10": [3.61, 3.61, -14.0, -7.5, -3.0], "optB88-vdW": [3.26, 3.26, -10.3, -4.4, -0.4], "RPBE": [0.03, 0.03, 13.0, 13.1, 13.1], "log10_prefactor": 24.3}], "SiCl4*": [{"step": "SiCl4* → SiCl4(g)", "rev-vdW-DF2": [0.41, 0.41, 11.9, 12.5, 12.9], "r²SCAN+rVV10": [0.43, 0.43, 11.8, 12.4, 12.7], "optB88-vdW": [0.52, 0.52, 10.8, 11.6, 12.1], "RPBE": [-0.23, 0.0, 13.0, 13.1, 13.1], "log10_prefactor": 16.1}, {"step": "SiCl4* → SiCl3* + Cl*", "values": "as above"}], "H2*": [{"step": "H2* → H2(g)", "values": "as above"}, {"step": "H2* → 2 H*", "values": "as above"}], "(CH3)3CN*": [{"step": "(CH3)3CN* → CH3C(CH3)CH3* + N*", "values": "as above"}, {"step": "(CH3)3CN* → CH3C(CH2)(CH3)N* + H*", "rev-vdW-DF2": [-0.52, 1.68, -3.1, -0.3, 1.8], "r²SCAN+rVV10": [-0.66, 1.56, -1.8, 0.8, 2.7], "optB88-vdW": [-0.52, 1.67, -3.0, -0.2, 1.8], "RPBE": [-0.52, 1.69, -3.1, -0.3, 1.7], "bonds_at_the_saddle": "C–H 1.95 Å", "log10_prefactor": 14.6}], "N(CH3)2*": [{"step": "N(CH3)2* → CH3NCH2* + H*", "values": "as above"}]}, "the_precursor_alone": {"about": "One dose and purge of the precursor on the clean face at 400 °C, in rev-vdW-DF2's simulation.", "gases_given_off_less_taken_up_per_nm2": {"CH3C(CH2)CH3(g)": 5.7, "CH3NCH2(g)": 5.6, "H2(g)": 5.5, "W((CH3)3CN)2(N(CH3)2)2(g)": -2.8, "HN(CH3)2(g)": 0.027, "CH3CH(CH3)CH3(g)": 0.0069, "HCN(g)": 0.0066}, "left_on_each_nm2": {"N*": 5.7, "H*": 0.27}, "one_of_its_routes": "W((CH3)3CN)2(N(CH3)2)2(g) → W(s) + 2 CH3C(CH2)CH3(g) + 2 CH3NCH2(g) + 2 H2(g) + 2 N*", "steps": [{"step": "W((CH3)3CN)2(N(CH3)2)2(g) → W((CH3)3CN)2(N(CH3)2)2*", "values": "as above"}, {"step": "W((CH3)3CN)2(N(CH3)2)2* → W((CH3)3CN)2(N(CH3)2)* + N(CH3)2*", "values": "as above"}, {"step": "W((CH3)3CN)2(N(CH3)2)* → W((CH3)3CN)2* + N(CH3)2*", "values": "as above"}, {"step": "W((CH3)3CN)2* → W(CH3C(CH2)(CH3)N)((CH3)3CN)* + H*", "values": "as above"}, {"step": "W(CH3C(CH2)(CH3)N)((CH3)3CN)* → W((CH3)3CN)* + CH3C(CH2)(CH3)N*", "values": "as above"}, {"step": "W((CH3)3CN)* → W* + (CH3)3CN*", "values": "as above"}, {"step": "CH3C(CH2)(CH3)N* → CH3C(CH2)CH3* + N*", "values": "as above"}, {"step": "(CH3)3CN* → CH3C(CH3)CH3* + N*", "values": "as above"}, {"step": "CH3C(CH3)CH3* → CH3C(CH2)CH3* + H*", "values": "as above"}, {"step": "CH3C(CH2)CH3* → CH3C(CH2)CH3(g)", "times": "2", "values": "as above"}, {"step": "N(CH3)2* → CH3NCH2* + H*", "times": "2", "values": "as above"}, {"step": "CH3NCH2* → CH3NCH2(g)", "times": "2", "values": "as above"}, {"step": "2 H* → H2*", "times": "2", "values": "as above"}, {"step": "H2* → H2(g)", "times": "2", "values": "as above"}, {"step": "W* → W(s)", "values": "as above"}]}, "by_thermodynamics": {"about": "Each reactant's most favourable overall reaction by itself or with the film, whatever its rate, among the calculated solids and this network's gases, by rev-vdW-DF2's free energy at 300 °C.", "W((CH3)3CN)2(N(CH3)2)2": {"reaction": "14/3 WSi2(s) + W((CH3)3CN)2(N(CH3)2)2(g) → Si3N4(s) + 19/3 SiC(s) + 17/3 WC(s) + 15 H2(g)", "electronic energy, and free energy at 200, 300 and 400 °C with each gas at 1 bar, in eV": {"rev-vdW-DF2": [-4.78, -15.0, -16.43, -17.9], "r²SCAN+rVV10": [-4.77, -14.98, -16.42, -17.88], "optB88-vdW": [-6.27, -16.49, -17.93, -19.39], "RPBE": [0.55, -9.67, -11.1, -12.57]}, "agreement": "The functionals agree on the sign at 300 °C, where they differ by up to 6.83 eV, or 44% of its mean size."}, "SiCl4": "none", "H2": "none"}, "decomposition_in_the_gas": {"method": "Single points in Gaussian bases in our DFT code, on PBE0-D3(BJ) structures, for the single steps that a search with the learned potential OrbMol-v2 found likeliest. Saddles have transition-state theory's rates, and bonds that break without one a ceiling, from rejoining at every collision. The rates are for 10 Pa of the vapour in 100 Pa of N2, and are forward ones alone, so less is lost where the products rejoin. Surfaces, chains and routes of several steps aren't counted, and can be far faster. Against 5 measured rates of silanes' and aluminium alkyls' eliminations at high pressure, the rates were off by a mean factor of 18.1 in ωB97M-V, 19.8 in PBE0-D3(BJ) and 86.0 in r²SCAN-D4. As free-energy barriers, in ωB97M-V, 8 differences between them of over 0.2 eV (0.68 on average) were 29% off, and 100% had the right sign. So ωB97M-V missed our pass mark (tenfold, with differences under 50% off and 85% right in sign). No transition metal's rate was checked, nor the slowing at low pressure. These rates aren't in the simulation.", "W((CH3)3CN)2(N(CH3)2)2": {"fastest_at_400_°C": "W((CH3)3CN)2(N(CH3)2)2 → W((CH3)3CN)2(CH3NCH2) + HN(CH3)2", "log10 of the calculated channels' forward rate per second at 200, 300 and 400 °C": {"ωB97M-V": [-10.3, -5.3, -1.9], "PBE0-D3(BJ)": [-10.3, -5.1, -1.4], "r²SCAN-D4": [-8.5, -3.5, -0.1], "ωB97M(2)": [-10.2, -5.3, -1.8]}}, "SiCl4": {"fastest_at_400_°C": "SiCl4 → SiCl3 + Cl", "log10 of a ceiling on the calculated channels' forward rate per second at 200, 300 and 400 °C": {"ωB97M-V": [-33.7, -25.2, -19.3], "PBE0-D3(BJ)": [-31.8, -23.6, -18.0], "r²SCAN-D4": [-31.6, -23.5, -17.9], "ωB97M(2)": [-33.3, -24.9, -19.1], "CCSD(T)": [-32.7, -24.4, -18.6]}}, "H2": {"fastest_at_400_°C": "H2 → 2 H", "log10 of a ceiling on the calculated channels' forward rate per second at 200, 300 and 400 °C": {"ωB97M-V": [-39.8, -31.6, -25.8], "PBE0-D3(BJ)": [-38.0, -30.1, -24.5], "r²SCAN-D4": [-39.4, -31.3, -25.6], "ωB97M(2)": [-39.8, -31.6, -25.8], "CCSD(T)": [-40.2, -31.9, -26.1]}}}}, "simulated_growth": {"about": "Simulated every 25 °C. Growth is the metal's atoms a nm² in the last cycle, and counts from 0.15. It's unlimited, as in chemical vapour deposition, if it's over 30 or if a dose of the precursor by itself still deposits over a quarter as much after 200 to 1,900 s of it, on the shared steps, which lack any traps or routes that this cycle's add. That deposit may then still be changing, by tenfold or more. What one reactant deposits otherwise is named at about that share, and etching is a net loss of the metal. Such rates assume an endless supply of gas. Self-limited growth needn't be saturated, since the cycle may clear the residues that stop a reactant by itself. A window is where growth is self-limited, the metal's share of the deposit is within 9 at.% of the film's, the precursor doesn't go on depositing with its residues, and no foreign solid is named. One is named only if it's favoured at the end of every dose (in unlimited growth, of the precursor's), among the elements and the incomplete set of compounds, nearly all binary, that were calculated. The face also has to hold over one atom a nm² of each of its foreign elements, even if only in whole ligands, so a solid may be favoured within a window too. Of several, the one that gains most for each of its atoms is named, though another may be more stable. All four functionals put every checked deposition from a halide, a carbonyl or RuO4 too far uphill, by about half of its enthalpy's mean size, so a lack of growth, or etching, may be false even where they agree.", "doubt": "Any metal from the precursor by itself grows at this compound face's rates, though it would soon cover the face, so such growth may be false. The precursor's carbon has no sink in the model's main runs, so any that stays shuts the face, and limits the growth by assumption. A lack of deposition by the precursor alone, or a window's upper end, is therefore no sign that it's stable. In the other limit, if its carbon can also become graphite with no barrier, which may be too easy, the precursor alone first goes on depositing at 600 °C in rev-vdW-DF2. Only bare C atoms and chains become graphite, so any other fragments can jam the face, and delay that by over 100 K. Near or below the simulated amounts of N*, DFT's layers rebuild the face or react, so their saturation is unsure, and a real face may go on reacting.", "rev-vdW-DF2": {"outcomes": {"50 to 500 °C": "no growth of WSi2, with solid Si3N4 favoured", "525 °C": "self-limited growth, with solid Si3N4 favoured", "550 °C": "self-limited growth, off the film's composition, with solid Si3N4 favoured", "575 °C": "unlimited growth, off the film's composition, with solid W2N favoured", "600 to 650 °C": "unlimited growth, off the film's composition, with solid W2N favoured; the precursor by itself deposits more if its residues can form W2N"}, "°C": [100, 150, 200, 250, 300, 350, 400], "W in a cycle": [0, 0, 0, 0.011, 0, 0.006, 0.02], "Si in a cycle": [0, 0, 0, 0, 0, 0.024, 0.04], "W from the precursor alone, with no sink for its carbon": [0, 0, 0, 0.0052, 0.019, 0, 0], "W from the precursor alone, if its residues can form solids, and its carbon graphite, with no barrier": [0, 0, 0, 0.0052, 0.029, 0, 0], "still_changing_in_the_last_cycle": "275 °C", "C left in broken ligands by its first dose": [0.11, 0.72, 0.8, 6.4, 6.9, 4.9, 0.027], "at_400_°C_where_the_cycles_give_no_growth": {"left_on_each_nm2": {"N*": 7.8, "Cl*": 4.2, "H*": 0.21}, "most_limiting_step": "NH* + H* → NH2*, in the dose and purge of H2. Its barrier on the bare face is 1.77 eV. Made ten times faster both ways, it raises the growth a few cycles later from 0.02 to 0.041, the most of 21 tried that pile up no residue. Over the last 20 of 200 more cycles the mean growth is 0.042 with that haste, and 0.02 without."}}, "r²SCAN+rVV10": {"outcomes": {"50 to 400 °C": "no growth of WSi2, with solid Si3N4 favoured", "425 to 625 °C": "self-limited growth, off the film's composition, with solid Si3N4 favoured", "650 °C": "unlimited growth, off the film's composition, with solid Si3N4 favoured; the precursor by itself deposits more if its residues can form W2N"}, "°C": [100, 150, 200, 250, 300, 350, 400], "W in a cycle": [0, 0, 0, 0.0069, 0.016, 0.026, 0.099], "Si in a cycle": [0, 0, 0, 0, 0, 0, 0.018], "W from the precursor alone, with no sink for its carbon": [0, 0, 0, 0, 0.029, 0.028, 0], "W from the precursor alone, if its residues can form solids, and its carbon graphite, with no barrier": [0, 0, 0, 0, 0.02, 0.0053, 0], "still_changing_in_the_last_cycle": "300 °C", "earlier_cycles_that_did_grow_where_the_last_doesn't,_if_ten_or_more": {"350 °C": 10}, "C left in broken ligands by its first dose": [0.05, 1.0, 0.81, 5.4, 6.9, 6.6, 2.4], "at_400_°C_where_the_cycles_give_no_growth": {"left_on_each_nm2": {"N*": 9.1, "Cl*": 4.5, "H*": 1.1}, "most_limiting_step": "NH* + H* → NH2*, in the dose and purge of H2. Its barrier on the bare face is 1.80 eV. Made ten times faster both ways, it raises the growth a few cycles later from 0.099 to 0.23, the most of 20 tried that pile up no residue. Over the last 20 of 200 more cycles the mean growth is 0.23 with that haste, and 0.099 without."}}, "optB88-vdW": {"outcomes": {"50 to 475 °C": "no growth of WSi2, with solid Si3N4 favoured", "500 to 550 °C": "no growth of WSi2, with solid W2N favoured", "575 °C": "unlimited growth, off the film's composition, with solid W2N favoured", "600 to 650 °C": "unlimited growth, off the film's composition, with solid W2N favoured; the precursor by itself deposits more if its residues can form W2N"}, "°C": [100, 150, 200, 250, 300, 350, 400], "W in a cycle": [0, 0, 0, 0.0071, 0.0069, 0, 0], "Si in a cycle": [0, 0, 0, 0, 0, 0, -0.022], "W from the precursor alone, with no sink for its carbon": [0, 0, 0, 0.0052, 0.023, 0.0097, 0], "W from the precursor alone, if its residues can form solids, and its carbon graphite, with no barrier": [0, 0, 0, 0.0052, 0.028, 0.025, 0], "still_changing_in_the_last_cycle": "300 and 450 °C", "where_the_film_loses_almost_only_Si,_which_can't_last": "400 to 425 °C", "C left in broken ligands by its first dose": [0.33, 0.86, 0.14, 0.25, 3.8, 6.9, 1.9], "at_400_°C_where_the_cycles_give_no_growth": {"left_on_each_nm2": {"N*": 8.7, "Cl*": 4.7, "H*": 0.49}, "most_limiting_step": "None was found within a few cycles, but making NH2* + H* → NH3* ten times faster both ways helps later. Over the last 20 of 200 more cycles the mean growth is 0.0032 with that haste, and 0.0018 without. No other step was followed so long."}}, "RPBE": {"outcomes": {"50 to 650 °C": "no growth of WSi2"}, "°C": [100, 150, 200, 250, 300, 350, 400], "W in a cycle": [0, 0, 0, 0, 0, 0, 0], "Si in a cycle": [0, 0, 0, 0, 0, 0, 0], "W from the precursor alone, with no sink for its carbon": [0, 0, 0, 0, 0, 0, 0], "W from the precursor alone, if its residues can form solids, and its carbon graphite, with no barrier": [0, 0, 0, 0, 0, 0, 0], "C left in broken ligands by its first dose": [0, 0, 0, 0, 0, 0, 0], "at_400_°C_where_the_cycles_give_no_growth": {"left_on_each_nm2": {"H*": 0.42}, "most_limiting_step": "None was confirmed. Making Cl* + H* → HCl* ten times faster both ways raises the growth a few cycles later from 6.2e-08 to 5.7e-07, the most of 25 tried that pile up no residue, but that gain fades. Over the last 20 of 200 more cycles the mean growth is 1e-07 with that haste, and 1e-07 without. No other step was followed so long."}}, "rev-vdW-DF2, if every adsorbate crowds every other": {"50 to 550 °C": "no growth of WSi2, with solid Si3N4 favoured", "575 °C": "unlimited growth, off the film's composition, with solid Si3N4 favoured", "600 to 625 °C": "unlimited growth, off the film's composition, with solid Si3N4 favoured; the precursor by itself deposits more if its residues can form W2N", "650 °C": "unlimited growth, off the film's composition, with solid W2N favoured; the precursor by itself deposits more if its residues can form W2N"}, "rev-vdW-DF2, if a metal atom can join or leave the film with one halogen, as at a kink": {"50 to 500 °C": "no growth of WSi2, with solid Si3N4 favoured", "525 °C": "self-limited growth, with solid Si3N4 favoured", "550 °C": "self-limited growth, off the film's composition, with solid Si3N4 favoured", "575 °C": "unlimited growth, off the film's composition, with solid W2N favoured", "600 to 650 °C": "unlimited growth, off the film's composition, with solid W2N favoured; the precursor by itself deposits more if its residues can form W2N"}}, "one_simulated_cycle": {"about": "Cycle 100 of rev-vdW-DF2's simulation at 525 °C, on each nm². Only the largest amounts are given.", "doses": [{"dose": "W((CH3)3CN)2(N(CH3)2)2", "gases_given_off_less_taken_up": {"H2(g)": 0.33, "CH3C(CH2)CH3(g)": 0.33, "CH3NCH2(g)": 0.32, "W((CH3)3CN)2(N(CH3)2)2(g)": -0.16, "N2(g)": 0.021, "HCl(g)": 0.012, "HCN(g)": 0.0085}, "left_after_its_purge": {"N*": 7.4, "Cl*": 0.33}, "change_in_solids": {"W(s)": 0.08, "WSi2(s)": -0.036, "W5Si3(s)": 0.024}}, {"dose": "SiCl4", "gases_given_off_less_taken_up": {"SiCl4(g)": -1.8, "SiCl2(g)": 1.5, "N2(g)": 0.03}, "left_after_its_purge": {"N*": 7.3, "Cl*": 4.4}, "change_in_solids": {"WSi2(s)": 0.18, "W(s)": -0.078, "W5Si3(s)": -0.021}}, {"dose": "H2", "gases_given_off_less_taken_up": {"HCl(g)": 4.0, "H2(g)": -2.3, "NH3(g)": 0.21, "SiCl2(g)": 0.0051}, "left_after_its_purge": {"N*": 7.1, "Cl*": 0.34}, "change_in_solids": {"WSi2(s)": -0.025}}]}, "simulated_window_up_to_400_°C": {"rev-vdW-DF2": "none", "r²SCAN+rVV10": "none", "optB88-vdW": "none", "RPBE": "none", "agreement": "No functional has one.", "rev-vdW-DF2, if every adsorbate crowds every other": "none", "rev-vdW-DF2, if the steps whose tops weren't found have no barrier": "none", "rev-vdW-DF2, if a metal atom can join or leave the film with one halogen, as at a kink": "none"}}